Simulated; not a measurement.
{"material": "amorphous SiO₂/largely crystalline HfO₂ with an oxide layer of 75% Tc and 25% Ba", "family": "dipole layers between amorphous silica and largely crystalline hafnia", "design": {"dopant": "Tc", "codopant": "Ba", "share": 25}, "added_cations_1e14_per_cm2": {"Ba": 1.81, "Tc": 5.44}, "method": "Learned potentials made this structure. NEP89 quenched the two films, and PET-MAD relaxed them, and then, with every mass set to 25 u, melted the middle of the stack at 5000 K, held it at 3200 K for 4.5 ps, cooled it to 1400 K in 9 ps and then to 100 K, and relaxed it. r²SCAN at 500 eV (PAW, Γ point, dipole correction) then relaxed it for up to 12 steps, towards 0.12 eV/Å. Atoms tagged 0 stayed where the potentials put them, and those tagged 2 moved as one body. The undoped stacks' and crystalline oxides' values were calculated beforehand in the DFT code, with the same PAW files. A threshold shift is the vacuum step of a blank, which is the same stack with a layer of HfO₂, less this stack's. In trials with Tc alone, no chain of bonds joined the silica to the hafnia in 8 of 11 cells. The shift of such a cell is that of two separate faces with the oxide between them, and not of a bonded gate stack.", "check_against_measurements": "This method missed its check: for six elements, differences between mean shifts were 0.32 V off, where 0.25 was allowed and predicting no change gives 0.44. That supports a large change's direction, and not its size. The other quantities are unchecked. No measured shift was compared for Ba. No measured shift was compared for Tc.", "limits": "There is no silicon channel, gate metal or fixed charge, and the layer was put at the interface by hand. The potentials have no explicit long-range electrostatics. PET-MAD's energies favour large dipoles more than r²SCAN's do, so it probably exaggerates differences between layers. The slab's free faces can set its gap. The melt's height is fixed by an assumed volume for each oxide, which the added thickness mostly repeats.", "note": "This is one small glass. Its step scatters from glass to glass by 0.6 to 1.2 V, depending on the layer, so only the mean of many is a prediction. A state's shares are as the DFT code divides it among the atoms, and another division would give other shares.", "zero_of_the_shifts": "The blank only adds HfO₂ to HfO₂, which should shift nothing, yet its vacuum step lies 0.26 ± 0.05 V from that of the stack with no layer, for an unknown cause. So the zero of these shifts is unsure by about that much, and those from the blank were mostly more negative than the measured ones.", "r2SCAN": {"vacuum_step_hafnia_less_silica_eV": -2.183, "slab_gap_eV": 1.092, "highest_filled_state_shares": {"O": 0.96, "Si": 0.04, "Hf": 0.0, "Tc": 0.0, "Ba": 0.0}, "lowest_empty_state_shares": {"O": 0.47, "Si": 0.0, "Hf": 0.03, "Tc": 0.49, "Ba": 0.0}, "threshold_shift_V": 0.556, "largest_force_left_eV_per_angstrom": 0.103, "dopants": {"Ba": {"effective_coordination_number": 7.59, "oxygen_bond_angstrom": 2.811, "share_of_its_oxygens_on_Si": 0.0, "share_of_its_oxygens_on_Hf": 0.71}, "Tc": {"effective_coordination_number": 3.96, "oxygen_bond_angstrom": 1.724, "share_of_its_oxygens_on_Si": 0.0, "share_of_its_oxygens_on_Hf": 0.36}}, "Si_O_Si_bridges": 48, "oxygens_on_one_Si": 0, "O_O_bonds": 0}, "structure_from_the_learned_potentials": {"cell_angstrom": [10.5, 10.5, 32.0], "elements": "O O O Si O Si Si Si O O O O O O Si O Si Si O O O O O O Si O Si O O Si Si Si O Si O O O Si Si O O O O O O O O Si O O O Si O Si O O O O O O Si O Si O Si O Si O Si O Si O O O O O O O Hf O O O O O O Hf Hf Hf O Hf O Hf O O Hf O O O O O O O O O O Hf O O Hf O O O O Hf O Hf Hf O O O O Hf O Hf O O Hf O O O Hf Hf O O Hf Hf Hf Hf O Hf Hf O O Hf O Tc O O O Tc O O O O O Tc Ba O O O O O O O Tc O O Ba O O O Tc Tc O O", "tags": "1010001111111110011110001100010101011111001110111010111000000010011100001121121121221222111112221212112112221122111122222121122111112122222122211111111111111111111111111111111", "positions_angstrom": [[5.705, 7.868, 11.512], [4.009, 0.845, 5.849], [1.202, 1.49, 12.222], [4.506, 9.771, 5.964], [3.148, 3.468, 6.317], [2.521, 4.906, 6.913], [3.273, 4.958, 9.858], [9.104, 2.961, 9.37], [0.932, 4.147, 12.353], [9.835, 5.693, 11.065], [9.312, 2.47, 12.598], [10.333, 9.143, 12.295], [1.875, 5.554, 10.353], [8.402, 7.305, 12.435], [5.301, 1.494, 12.228], [4.399, 2.02, 8.209], [7.486, 9.611, 6.156], [3.996, 2.01, 9.781], [4.544, 2.419, 16.34], [3.011, 0.826, 10.332], [7.722, 9.728, 11.696], [7.993, 0.663, 6.014], [10.472, 0.589, 6.399], [8.596, 8.468, 5.741], [6.17, 9.419, 11.392], [7.217, 5.992, 10.46], [9.773, 7.464, 6.297], [3.448, 8.718, 5.253], [9.188, 4.302, 8.427], [2.587, 0.724, 11.917], [3.411, 1.947, 6.912], [8.327, 5.894, 11.642], [0.634, 7.739, 5.408], [0.25, 2.733, 11.866], [2.069, 1.305, 7.57], [2.378, 9.612, 12.21], [1.53, 10.215, 20.44], [8.913, 8.666, 11.701], [0.872, 5.602, 11.613], [7.908, 3.026, 10.476], [2.666, 6.396, 6.205], [0.243, 10.16, 8.794], [9.114, 8.411, 10.1], [3.246, 3.385, 10.177], [1.329, 6.966, 12.424], [9.349, 5.873, 6.224], [5.827, 9.855, 9.867], [1.256, 8.494, 11.811], [1.191, 8.249, 10.186], [8.902, 1.745, 8.293], [5.339, 1.938, 10.666], [9.834, 4.478, 6.938], [4.558, 5.667, 10.546], [7.874, 3.072, 12.127], [10.47, 2.779, 10.247], [1.863, 9.152, 7.093], [10.144, 7.732, 7.874], [6.03, 9.548, 5.383], [9.42, 3.087, 6.133], [0.948, 4.583, 7.087], [9.185, 1.55, 6.692], [3.348, 5.159, 8.27], [5.773, 6.708, 10.357], [7.209, 9.273, 7.718], [2.166, 7.961, 5.979], [6.591, 2.313, 12.805], [10.438, 8.613, 9.204], [7.865, 4.646, 12.567], [1.078, 0.036, 7.454], [4.611, 9.432, 7.562], [5.838, 8.989, 8.516], [5.655, 7.423, 8.905], [1.178, 2.539, 21.107], [7.599, 6.231, 15.318], [1.709, 4.268, 26.695], [2.99, 4.115, 22.53], [5.692, 7.652, 23.142], [4.148, 0.758, 26.744], [10.037, 0.972, 20.904], [5.654, 4.303, 23.048], [1.744, 2.521, 24.738], [0.642, 0.915, 23.01], [1.708, 0.767, 26.691], [6.961, 7.762, 26.695], [10.246, 5.572, 14.767], [5.586, 4.262, 25.221], [0.337, 4.264, 25.219], [8.254, 6.011, 26.319], [5.85, 2.554, 21.041], [7.047, 2.576, 22.65], [9.259, 5.344, 17.455], [2.51, 6.444, 22.581], [8.187, 4.4, 22.723], [4.151, 4.26, 26.745], [5.585, 0.76, 25.222], [9.398, 0.763, 26.747], [7.487, 3.372, 18.488], [1.746, 9.512, 24.737], [6.669, 9.018, 21.122], [9.401, 4.262, 26.745], [9.956, 2.067, 19.206], [0.716, 7.642, 23.135], [9.717, 2.515, 24.929], [6.437, 5.328, 20.666], [9.565, 8.523, 16.152], [8.252, 9.51, 26.32], [9.722, 9.516, 24.931], [4.469, 2.51, 24.932], [8.495, 8.58, 20.555], [5.835, 0.765, 23.115], [6.996, 6.013, 24.736], [9.72, 6.013, 24.926], [7.855, 7.347, 19.145], [4.795, 1.468, 19.657], [9.37, 4.893, 20.177], [8.188, 1.55, 18.391], [8.251, 2.512, 26.322], [4.47, 9.509, 24.929], [6.997, 9.507, 24.738], [6.96, 4.264, 26.692], [1.71, 7.761, 26.689], [5.174, 9.518, 22.325], [1.746, 6.009, 24.733], [7.768, 5.272, 19.024], [1.224, 5.864, 21.264], [4.471, 6.01, 24.929], [0.334, 0.766, 25.222], [3.127, 1.463, 22.74], [8.59, 1.731, 21.897], [0.477, 4.01, 23.151], [1.325, 9.453, 22.608], [4.65, 4.325, 21.106], [9.402, 7.76, 26.742], [4.394, 10.373, 20.699], [0.337, 7.762, 25.217], [5.589, 7.76, 25.222], [3.001, 6.01, 26.317], [3.0, 2.512, 26.32], [4.15, 7.76, 26.746], [6.83, 6.039, 22.576], [3.002, 9.509, 26.319], [6.994, 2.511, 24.739], [6.957, 0.761, 26.692], [9.862, 5.383, 21.976], [8.266, 9.915, 14.184], [8.885, 5.196, 15.695], [4.983, 4.944, 15.17], [8.738, 10.404, 19.636], [8.557, 6.963, 21.998], [3.19, 1.454, 16.627], [1.802, 2.449, 16.764], [5.437, 10.388, 12.426], [8.441, 3.589, 15.414], [6.864, 9.091, 16.411], [4.378, 7.389, 16.309], [1.905, 2.635, 22.694], [1.106, 4.189, 18.806], [3.494, 0.605, 18.179], [3.178, 5.111, 17.269], [1.029, 9.928, 17.618], [3.736, 3.26, 19.703], [8.721, 0.741, 16.614], [5.924, 5.674, 17.825], [3.739, 1.599, 12.74], [1.42, 9.109, 19.027], [2.797, 8.131, 18.818], [6.308, 0.796, 18.634], [5.502, 8.596, 18.607], [3.021, 0.343, 15.381], [9.987, 9.499, 21.687], [3.115, 8.521, 22.396], [8.37, 9.665, 15.834], [4.633, 5.73, 16.609], [0.1, 8.084, 19.416], [4.008, 6.176, 21.329]]}, "structure_after_r2SCAN": {"cell_angstrom": [10.5, 10.5, 32.0], "elements": "O O O Si O Si Si Si O O O O O O Si O Si Si O O O O O O Si O Si O O Si Si Si O Si O O O Si Si O O O O O O O O Si O O O Si O Si O O O O O O Si O Si O Si O Si O Si O Si O O O O O O O Hf O O O O O O Hf Hf Hf O Hf O Hf O O Hf O O O O O O O O O O Hf O O Hf O O O O Hf O Hf Hf O O O O Hf O Hf O O Hf O O O Hf Hf O O Hf Hf Hf Hf O Hf Hf O O Hf O Tc O O O Tc O O O O O Tc Ba O O O O O O O Tc O O Ba O O O Tc Tc O O", "tags": "1010001111111110011110001100010101011111001110111010111000000010011100001121121121221222111112221212112112221122111122222121122111112122222122211111111111111111111111111111111", "positions_angstrom": [[5.708, 7.856, 11.518], [4.009, 0.845, 5.849], [1.186, 1.478, 12.21], [4.506, 9.771, 5.964], [3.148, 3.468, 6.317], [2.521, 4.906, 6.913], [3.266, 4.953, 9.855], [9.095, 2.962, 9.364], [0.906, 4.139, 12.363], [9.82, 5.669, 11.049], [9.295, 2.466, 12.598], [10.324, 9.119, 12.317], [1.863, 5.537, 10.349], [8.407, 7.274, 12.439], [5.283, 1.48, 12.226], [4.399, 2.02, 8.209], [7.486, 9.611, 6.156], [3.985, 2.006, 9.776], [4.077, 2.248, 16.368], [3.0, 0.819, 10.324], [7.717, 9.705, 11.8], [7.993, 0.663, 6.014], [10.472, 0.589, 6.399], [8.596, 8.468, 5.741], [6.177, 9.405, 11.409], [7.204, 5.98, 10.458], [9.773, 7.464, 6.297], [3.448, 8.718, 5.253], [9.188, 4.302, 8.427], [2.569, 0.71, 11.905], [3.411, 1.947, 6.912], [8.315, 5.874, 11.632], [0.634, 7.739, 5.408], [0.233, 2.724, 11.863], [2.069, 1.305, 7.57], [2.363, 9.6, 12.204], [1.246, 10.08, 20.832], [8.906, 8.646, 11.718], [0.855, 5.583, 11.6], [7.896, 3.024, 10.47], [2.666, 6.396, 6.205], [0.243, 10.16, 8.794], [9.093, 8.435, 10.11], [3.242, 3.382, 10.179], [1.309, 6.944, 12.421], [9.349, 5.873, 6.224], [5.869, 9.844, 9.879], [1.24, 8.477, 11.812], [1.165, 8.238, 10.19], [8.902, 1.745, 8.293], [5.323, 1.922, 10.668], [9.834, 4.478, 6.938], [4.542, 5.672, 10.547], [7.858, 3.063, 12.118], [10.457, 2.78, 10.248], [1.863, 9.152, 7.093], [10.144, 7.732, 7.874], [6.03, 9.548, 5.383], [9.42, 3.087, 6.133], [0.948, 4.583, 7.087], [9.185, 1.55, 6.692], [3.348, 5.159, 8.27], [5.763, 6.704, 10.355], [7.209, 9.273, 7.718], [2.166, 7.961, 5.979], [6.572, 2.307, 12.796], [10.417, 8.619, 9.204], [7.854, 4.635, 12.572], [1.078, 0.036, 7.454], [4.611, 9.432, 7.562], [5.838, 8.989, 8.516], [5.655, 7.423, 8.905], [0.95, 2.293, 21.479], [7.431, 6.313, 15.555], [1.422, 4.097, 27.066], [2.728, 3.826, 22.967], [5.393, 7.494, 23.514], [3.86, 0.588, 27.116], [9.724, 0.8, 21.28], [5.372, 4.135, 23.407], [1.457, 2.35, 25.11], [0.282, 0.747, 23.412], [1.42, 0.597, 27.063], [6.673, 7.592, 27.067], [10.022, 5.391, 15.099], [5.298, 4.091, 25.593], [0.05, 4.094, 25.591], [7.966, 5.84, 26.691], [5.546, 2.378, 21.398], [6.729, 2.398, 23.018], [8.907, 5.191, 17.734], [2.23, 6.344, 23.011], [7.897, 4.24, 23.076], [3.863, 4.09, 27.117], [5.298, 0.589, 25.594], [9.111, 0.593, 27.119], [7.215, 3.221, 18.877], [1.459, 9.342, 25.109], [6.37, 8.844, 21.471], [9.114, 4.092, 27.116], [9.675, 1.916, 19.603], [0.44, 7.506, 23.516], [9.43, 2.345, 25.301], [6.157, 5.178, 20.998], [9.34, 8.466, 16.612], [7.964, 9.34, 26.692], [9.434, 9.345, 25.303], [4.181, 2.34, 25.303], [8.204, 8.418, 20.925], [5.529, 0.598, 23.476], [6.708, 5.842, 25.107], [9.432, 5.842, 25.297], [7.599, 7.215, 19.49], [4.498, 1.319, 19.97], [9.108, 4.77, 20.51], [7.915, 1.4, 18.744], [7.963, 2.342, 26.694], [4.183, 9.339, 25.301], [6.709, 9.336, 25.11], [6.673, 4.094, 27.063], [1.422, 7.591, 27.06], [4.875, 9.362, 22.654], [1.459, 5.839, 25.104], [7.5, 5.138, 19.326], [0.972, 5.637, 21.737], [4.183, 5.84, 25.3], [0.047, 0.596, 25.593], [2.734, 1.154, 23.145], [8.279, 1.582, 22.258], [0.184, 3.758, 23.5], [1.028, 9.324, 22.983], [4.422, 4.164, 21.428], [9.114, 7.59, 27.113], [4.112, 10.243, 21.035], [0.05, 7.591, 25.588], [5.301, 7.589, 25.594], [2.714, 5.839, 26.689], [2.713, 2.341, 26.692], [3.863, 7.589, 27.117], [6.532, 5.888, 22.934], [2.714, 9.338, 26.691], [6.706, 2.34, 25.11], [6.67, 0.591, 27.063], [9.552, 5.204, 22.32], [8.271, 9.79, 14.465], [8.585, 5.142, 15.943], [4.768, 4.886, 15.47], [8.437, 10.25, 20.01], [8.269, 6.796, 22.365], [2.778, 1.296, 16.848], [1.403, 2.287, 17.104], [5.422, 10.376, 12.425], [7.977, 3.606, 15.603], [6.631, 9.057, 16.592], [4.075, 7.28, 16.669], [1.622, 2.453, 23.066], [0.809, 4.02, 19.102], [3.256, 0.542, 18.418], [2.951, 4.928, 17.58], [0.736, 9.873, 18.043], [3.447, 3.129, 20.054], [8.457, 0.673, 16.94], [5.677, 5.569, 18.13], [3.72, 1.571, 12.743], [1.15, 8.992, 19.404], [2.568, 8.081, 19.184], [6.037, 0.65, 18.985], [5.313, 8.508, 18.821], [2.475, 0.138, 15.675], [9.698, 9.328, 22.058], [2.817, 8.375, 22.742], [8.188, 9.589, 16.12], [4.371, 5.62, 16.915], [-0.133, 7.923, 19.796], [3.735, 5.962, 21.82]]}, "run_times": ["melt and quench of 2 cells with the learned potential PET-MAD, 64 runs (175 atoms): 2,248 to 10,662 s each on 4 vCPUs (AMD EPYC, Intel Xeon).", "r²SCAN relaxation, 127 runs (175 atoms): 218 to 2,602 s each on 16 vCPUs (AMD EPYC, Intel Xeon).", "HSE06 single point, 2 runs (175 atoms): 895 to 1,028 s each on 16 vCPUs (AMD EPYC)."]}